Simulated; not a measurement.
{"formula": "HgPSeS2", "space_group": "P-1", "property": "spin–orbit splittings at the band edges", "method": {"name": "r²SCAN with spin–orbit coupling", "program": "dft", "known_error": "In our tests on 11 semiconductors with no atom heavier than tellurium, r²SCAN's split-off energies were typically 5% under the measured ones (in Carrier and Wei, arXiv:cond-mat/0403409), while its gaps are usually too narrow, and its spin splittings have had only one test against measurement (Sakano et al., arXiv:1205.3005)."}, "notes": ["The bands, and so the gap, were made self-consistent with spin–orbit coupling, with no atom moved.", "The crystal has an inversion, which with time reversal keeps every level twofold, so no band's spins are split.", "Coordinates of k are in the reciprocal axes of the conventional cell.", "The remaining notes are on the crystal's structure and ground state.", "The gap in r²SCAN+rVV10 is typically 20 to 30% too narrow, by our tests."], "caution": "The crystal's structure or ground state is in some doubt; see the notes after the results.", "structure": {"cell": {"a": 6.272, "b": 6.684, "c": 7.12, "alpha": 97.6, "beta": 103.96, "gamma": 118.57}, "sites": [["Hg", "2i", 0.1408, 0.2806, 0.4878], ["P", "2i", 0.4502, 0.9491, 0.3286], ["Se", "2i", 0.5622, 0.3902, 0.7548], ["S", "2i", 0.1082, 0.9014, 0.1932], ["S", "2i", 0.263, 0.7778, 0.7329]], "relaxed_in": "r²SCAN+rVV10", "starting_structure": "a calculated one from the Open Quantum Materials Database"}, "values": {"r²SCAN_gap_without_the_coupling_eV": 1.79, "r²SCAN_gap_with_the_coupling_eV": 1.78, "valence_top_at": "zone-boundary point k = (0, 0, 0.5)", "conduction_bottom_at": "Γ", "valence_spin_splitting_meV": 0, "valence_spin_splitting_coefficient_α_eV_Å": 0, "conduction_spin_splitting_meV": 0, "conduction_spin_splitting_coefficient_α_eV_Å": 0}, "ground_state": {"method": "r²SCAN+rVV10", "program": "dft", "energy_above_hull_meV_per_atom": 0, "magnetic_order": "none"}, "notes_on_the_results": {"notes": ["Without the coupling, neither edge is a threefold level that lies clear of the other bands, so no split-off energy is given.", "The remaining notes are on the crystal's structure and ground state.", "The crystal's relaxation moved far from the starting structure."]}, "run_times": {"this_property": ["r²SCAN single point (10 atoms, 48 k-points): 14 s on 4 vCPUs (Intel Xeon).", "r²SCAN single point (10 atoms, 180 k-points): 6 s on 16 vCPUs (AMD EPYC).", "r²SCAN single point with band energies (10 atoms, 48 k-points, bands at 154 k-points): 10 s on 16 vCPUs (Intel Xeon).", "r²SCAN single point with band energies, 2 runs (10 atoms, 48 k-points): 14 s (bands at 30 k-points) and 17 s (bands at 29 k-points) on 4 vCPUs (Intel Xeon).", "r²SCAN+SOC single point with band energies (10 atoms, 48 k-points, with a search for the band edges over many further k-points): 16 s on 16 vCPUs (Intel Xeon).", "Together these used 12 vCPU-minutes."]}}